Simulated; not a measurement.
{"formula": "YO(OH)", "space_group": "P2_1/m", "property": "vacancy", "of": {"defect": "Y vacancy", "charge": 0}, "method": {"name": "r²SCAN supercell, relaxed in a fixed cell", "program": "dft", "known_error": "In 25 pure metals the vacancy's energy was 0.3 eV from the measured one on average and up to 1.1 eV off, and five vacancies other than O's in compounds with a gap were 0.2 to 1.1 eV too low; no alloy or metallic compound was checked, and of magnetic compounds only two oxides, whose O vacancies were 0.3 and 0.9 eV too high."}, "notes": ["It is in a supercell of 96 atoms that repeats every 11.1 Å.", "In the compound the chemical potential of Y is at most its element's, and wherever it is lower, the vacancy costs less by as much.", "Only the neutral defect was calculated, though in a crystal with a gap a charged one may cost less.", "The remaining notes are on the crystal's structure and ground state.", "The gap in r²SCAN is typically 20 to 30% too narrow, by our tests."], "caution": "Some of these results are doubtful; see the notes after them.", "values": {"formation_energy_with_its_atom_put_in_its_element_eV": 12.39, "the_same_with_no_atom_moved_eV": 16.03, "element_as": "hcp Y (space group P6_3/mmc, ferromagnetic in r²SCAN, unlike the real metal; the moments lower that metal by about 40 meV per Y atom)", "change_of_net_moment_muB": 1.0}, "structure": {"cell": {"a": 4.302, "b": 3.639, "c": 5.965, "beta": 108.96}, "sites": [["Y", "2e", 0.1681, 0.25, 0.3111], ["O", "2e", 0.734, 0.25, 0.4493], ["O", "2e", 0.7497, 0.25, 0.9381], ["H", "2e", 0.5198, 0.25, 0.9219]], "relaxed_in": "r²SCAN", "starting_structure": "a calculated one from the Materials Project"}, "ground_state": {"method": "r²SCAN", "program": "dft", "energy_above_hull_meV_per_atom": 0, "magnetic_order": "none"}, "notes_on_the_results": {"notes": ["Relaxing moves the nearest atoms: 7 O by between 1.09 Å inwards and 0.44 Å outwards. That counts only the distance from the site, and the whole move is up to 1.86 Å. The distances that shorten by 0.4 Å or more, to under 3.6 Å, are 1 H–O from 4.46 to 0.97 Å, 1 O–O from 3.07 to 1.34 Å, 1 H–Y from 6.27 to 2.68 Å, 2 H–Y from 4.70 to 2.79 Å, 1 O–Y from 3.85 to 3.21 Å, 1 O–Y from 4.74 to 3.23 Å and 24 more, which may include new bonds. Further out, 3 H move by 0.8 to 3.8 Å.", "The crystal's gap in r²SCAN is 4.78 eV, and the vacancy leaves 1.0 empty states in it, about 1.3 eV above the valence band. Its filled levels lie up to about 0.1 eV above the valence band.", "Many real oxides, nitrides and halides trap a hole on one or two anions beside a cation's vacancy, and a functional without exact exchange tends to spread it. So such a vacancy's empty levels may lie much deeper in the gap, and nothing here shows that it is a shallow acceptor.", "A learned potential (PET-OMat) finds the crystal itself ready to distort, which may be its own error, so DFT started from the undistorted crystal. There was no general search for other minima, and one may be lower. Eight further starting structures for DFT had a new bond between two of the vacancy's anions, or one anion moved into the empty site. One of the second kind gave the lowest form. Also relaxed: the same site from a starting structure with bonded anions, 0.17 eV higher (its largest move is H's 2.45 Å and its shortest new contact is H–O at 0.97 Å); the same site from a starting structure with bonded anions, 1.05 eV higher (its largest move is H's 1.64 Å and its shortest new contact is O–O at 1.34 Å); the same site from a starting structure with bonded anions, 1.10 eV higher (its largest move is O's 1.38 Å and its shortest new contact is O–O at 1.34 Å); the same site from a starting structure with bonded anions, 1.54 eV higher; the same site from a starting structure with an anion in the empty site, 1.56 eV higher; the same site from the undistorted crystal, 1.93 eV higher; the same site from a starting structure with an anion in the empty site, 4.64 eV higher.", "The remaining notes are on the crystal's structure and ground state.", "Learned potentials relaxed some other structures of this formula and put them higher, and DFT didn't calculate them, so one may still be lower."]}, "run_times": {"this_property": ["The learned potential PET-OMat, relaxations of a supercell with a vacancy (95 atoms, 1 defect position): 3.4 min on 16 vCPUs (AMD EPYC).", "r²SCAN relaxation in a fixed cell, 19 runs (8 k-points): from 37 s (96 atoms, 6 steps) to 2.6 min (95 atoms, spin-polarised, 14 steps) on 16 vCPUs (AMD EPYC), summing to 28 min.", "r²SCAN single point, 21 runs (95 atoms, spin-polarised): from 31 s (8 k-points) to 74 s (16 k-points) on 16 vCPUs (AMD EPYC), summing to 14 min.", "r²SCAN single point, 2 runs (8 atoms): 6 s (192 k-points) and 8 s (96 k-points) on 4 vCPUs (AMD EPYC).", "Together these used 12 vCPU-hours.", "Its runs, timed or not, include those on the perfect crystal, but not any shared ones behind its element's energy."]}}